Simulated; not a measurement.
{"formula": "Pr(HF)(BF4)2F", "space_group": "P2_1/m", "property": "phonon spectrum", "method": {"name": "harmonic phonons by finite displacements in r²SCAN", "program": "Our DFT code for the forces and phonopy 4.13 for the interpolation, with our own scripts for the force constants and sums", "known_error": "In our tests of r²SCAN, 11 of 136 crystals with a measured structure had an imaginary mode, and in 7 crystals whose lowest mode was at 20i to 73i cm⁻¹, VASP's lay within 9 cm⁻¹ of it."}, "notes": ["The force constants are from frozen waves at 8 distinct wavevectors, on a superlattice that is at least 11 Å across.", "The LO–TO splitting is from Born charges and ε∞ found by perturbation theory in our DFT code with r²SCAN.", "The optical frequencies at Γ are without the shift of the longitudinal modes.", "The zone's boundary is listed only where a wave doubles the cell.", "The dispersion's lines are in the reciprocal axes of the conventional cell, and run from Γ up to the wave that doubles the primitive cell. A point with * is interpolated, which is least sure for the lowest branches, and can make a real mode imaginary. At ζ = 0 the longitudinal modes have their shift for that direction.", "A negative frequency is an imaginary one.", "Wavevectors q are in the reciprocal axes of the conventional cell.", "Our tests of these vibrations against measurement had no crystal with a partly filled 4f shell in the core.", "The remaining notes are on the crystal's structure and ground state.", "Pr is calculated as trivalent, with its 4f electrons held in the core, so their moment and levels are left out. Its PAW file is pslibrary's, regenerated with an added f projector that was set by agreement with VASP.", "Pr's filled 4f level can really lie above the anions' bands, and narrow the gap greatly.", "The gap in r²SCAN is usually too narrow, unless a real 4f level lies inside it."], "caution": "Some of these results are doubtful; see the notes after them.", "values": {"has_imaginary_modes": true, "most_imaginary_frequency_cm-1": -21, "most_imaginary_at": "q = (1/2, 0, 0)", "highest_frequency_cm-1": 3341, "optical_frequencies_at_gamma_cm-1": [32, 40, 62, 66, 69, 80, 80, 89, 90, 93, 107, 109, 111, 116, 123, 128, 136, 139, 140, 140, 146, 150, 152, 158, 161, 167, 168, 171, 177, 178, 180, 185, 191, 195, 200, 313, 314, 335, 346, 348, 350, 352, 375, 376, 376, 419, 490, 510, 516, 516, 518, 524, 524, 530, 530, 535, 536, 537, 545, 671, 702, 776, 780, 794, 801, 820, 841, 941, 964, 968, 1005, 1013, 1031, 1034, 1045, 1091, 1097, 1176, 1205, 3281, 3289], "highest_longitudinal_frequency_at_gamma_cm-1": 3341, "frequencies_at_zone_boundary_cm-1": {"q = (1/2, 0, 0)": [-21, 48, 49, 58, 61, 63, 66, 74, 75, 76, 81, 92, 94, 100, 102, 106, 107, 121, 124, 128, 130, 140, 142, 143, 148, 151, 156, 164, 167, 168, 171, 172, 178, 187, 192, 199, 213, 225, 311, 316, 335, 346, 347, 350, 352, 371, 375, 386, 419, 507, 512, 516, 518, 520, 524, 528, 529, 531, 531, 535, 540, 542, 670, 702, 778, 780, 796, 800, 821, 857, 942, 969, 970, 1009, 1014, 1027, 1035, 1077, 1090, 1141, 1197, 1202, 3282, 3295], "q = (0, 0, 1/2)": [17, 39, 42, 45, 52, 53, 67, 71, 76, 78, 83, 84, 94, 107, 111, 112, 113, 125, 127, 128, 128, 130, 146, 150, 151, 156, 164, 164, 164, 169, 177, 182, 183, 184, 188, 196, 206, 215, 314, 314, 335, 342, 348, 350, 358, 373, 375, 376, 419, 502, 513, 516, 517, 518, 524, 526, 526, 531, 534, 536, 543, 549, 670, 702, 778, 780, 795, 801, 820, 843, 940, 966, 970, 1006, 1014, 1028, 1032, 1046, 1099, 1127, 1205, 1231, 3282, 3324], "q = (1/2, 0, 1/2)": [18, 29, 45, 46, 55, 64, 71, 73, 78, 78, 81, 83, 92, 94, 103, 112, 113, 118, 118, 130, 136, 138, 143, 147, 150, 153, 154, 156, 162, 170, 172, 182, 185, 190, 195, 197, 213, 219, 311, 318, 335, 342, 347, 349, 359, 371, 373, 385, 419, 501, 507, 516, 518, 519, 526, 526, 527, 529, 532, 536, 540, 543, 671, 702, 776, 782, 796, 799, 820, 851, 940, 966, 970, 1014, 1020, 1027, 1039, 1079, 1099, 1113, 1203, 1205, 3278, 3320], "q = (1/2, 1/2, 1/2)": [36, 36, 48, 48, 66, 66, 71, 71, 85, 85, 89, 89, 108, 108, 117, 117, 118, 118, 121, 121, 131, 131, 135, 135, 147, 147, 164, 164, 173, 173, 178, 178, 183, 183, 186, 186, 204, 204, 312, 312, 342, 342, 348, 348, 365, 365, 376, 376, 461, 461, 511, 511, 518, 518, 524, 524, 530, 530, 536, 536, 545, 545, 696, 696, 778, 778, 796, 796, 827, 827, 958, 958, 999, 999, 1025, 1025, 1068, 1068, 1088, 1088, 1202, 1202, 3287, 3287], "q = (0, 1/2, 0)": [38, 38, 48, 48, 58, 58, 71, 71, 93, 93, 97, 97, 102, 102, 112, 112, 120, 120, 125, 125, 129, 129, 140, 140, 147, 147, 157, 157, 164, 164, 173, 173, 182, 182, 194, 194, 215, 215, 313, 313, 340, 340, 349, 349, 364, 364, 376, 376, 463, 463, 514, 514, 516, 516, 524, 524, 528, 528, 535, 535, 545, 545, 698, 698, 778, 778, 797, 797, 826, 826, 965, 965, 986, 986, 1034, 1034, 1069, 1069, 1105, 1105, 1189, 1189, 3282, 3282], "q = (1/2, 1/2, 0)": [38, 38, 46, 46, 62, 62, 71, 71, 80, 80, 93, 93, 99, 99, 110, 110, 119, 119, 127, 127, 130, 130, 143, 143, 149, 149, 156, 156, 168, 168, 174, 174, 188, 188, 192, 192, 212, 212, 311, 311, 341, 341, 348, 348, 365, 365, 376, 376, 460, 460, 512, 512, 518, 518, 525, 525, 530, 530, 534, 534, 544, 544, 696, 696, 778, 778, 796, 796, 827, 827, 966, 966, 988, 988, 1018, 1018, 1064, 1064, 1113, 1113, 1195, 1195, 3284, 3284], "q = (0, 1/2, 1/2)": [40, 40, 53, 53, 61, 61, 71, 71, 75, 75, 93, 93, 103, 103, 109, 109, 118, 118, 124, 124, 130, 130, 141, 141, 149, 149, 158, 158, 162, 162, 176, 176, 186, 186, 194, 194, 217, 217, 313, 313, 340, 340, 348, 348, 365, 365, 376, 376, 461, 461, 514, 514, 516, 516, 524, 524, 528, 528, 535, 535, 545, 545, 698, 698, 778, 778, 797, 797, 826, 826, 960, 960, 991, 991, 1029, 1029, 1070, 1070, 1088, 1088, 1204, 1204, 3286, 3286]}, "dispersion_cm-1": {"(ζ, 0, 0)": {"ζ = 0": [0, 0, 0, 32, 40, 62, 66, 69, 80, 80, 89, 90, 93, 107, 109, 111, 118, 123, 136, 136, 139, 140, 141, 147, 150, 152, 158, 161, 168, 171, 177, 177, 180, 181, 191, 191, 200, 213, 314, 315, 335, 346, 348, 350, 352, 375, 376, 376, 419, 510, 511, 516, 518, 520, 524, 524, 530, 530, 535, 535, 541, 547, 671, 702, 778, 780, 796, 801, 820, 856, 941, 964, 968, 1013, 1017, 1031, 1033, 1076, 1091, 1144, 1191, 1205, 3281, 3291], "ζ = 1/4*": [8, 30, 34, 49, 50, 58, 66, 74, 76, 80, 82, 92, 97, 100, 104, 107, 114, 123, 124, 137, 137, 141, 143, 146, 149, 150, 157, 162, 167, 169, 174, 176, 177, 179, 193, 195, 209, 219, 312, 316, 335, 347, 347, 350, 352, 372, 376, 382, 419, 508, 512, 514, 518, 521, 524, 526, 529, 530, 533, 535, 540, 545, 671, 702, 778, 780, 796, 800, 820, 856, 941, 966, 968, 1013, 1013, 1029, 1034, 1076, 1090, 1144, 1194, 1204, 3281, 3293], "ζ = 1/2": [-21, 48, 49, 58, 61, 63, 66, 74, 75, 76, 81, 92, 94, 100, 102, 106, 107, 121, 124, 128, 130, 140, 142, 143, 148, 151, 156, 164, 167, 168, 171, 172, 178, 187, 192, 199, 213, 225, 311, 316, 335, 346, 347, 350, 352, 371, 375, 386, 419, 507, 512, 516, 518, 520, 524, 528, 529, 531, 531, 535, 540, 542, 670, 702, 778, 780, 796, 800, 821, 857, 942, 969, 970, 1009, 1014, 1027, 1035, 1077, 1090, 1141, 1197, 1202, 3282, 3295]}, "(0, ζ, 0)": {"ζ = 0": [0, 0, 0, 34, 40, 62, 66, 69, 80, 80, 89, 90, 93, 107, 109, 113, 116, 123, 128, 136, 140, 140, 144, 146, 150, 158, 158, 161, 167, 171, 174, 178, 180, 185, 191, 195, 200, 204, 313, 315, 335, 346, 348, 350, 352, 375, 375, 376, 444, 490, 510, 516, 516, 518, 524, 524, 530, 530, 535, 536, 537, 545, 693, 702, 776, 780, 794, 801, 820, 841, 962, 964, 968, 1005, 1031, 1033, 1045, 1091, 1097, 1116, 1176, 1205, 3281, 3289], "ζ = 1/4*": [27, 37, 39, 45, 47, 63, 69, 73, 75, 79, 95, 96, 99, 100, 106, 113, 114, 120, 131, 133, 138, 140, 145, 147, 147, 148, 155, 159, 164, 168, 176, 177, 179, 187, 190, 192, 202, 216, 313, 314, 337, 343, 348, 349, 357, 372, 376, 376, 450, 481, 511, 516, 516, 517, 523, 524, 529, 529, 535, 536, 539, 546, 694, 702, 777, 780, 795, 800, 821, 835, 960, 968, 974, 998, 1033, 1033, 1053, 1084, 1098, 1113, 1180, 1200, 3281, 3286], "ζ = 1/2": [38, 38, 48, 48, 58, 58, 71, 71, 93, 93, 97, 97, 102, 102, 112, 112, 120, 120, 125, 125, 129, 129, 140, 140, 147, 147, 157, 157, 164, 164, 173, 173, 182, 182, 194, 194, 215, 215, 313, 313, 340, 340, 349, 349, 364, 364, 376, 376, 463, 463, 514, 514, 516, 516, 524, 524, 528, 528, 535, 535, 545, 545, 698, 698, 778, 778, 797, 797, 826, 826, 965, 965, 986, 986, 1034, 1034, 1069, 1069, 1105, 1105, 1189, 1189, 3282, 3282]}, "(0, 0, ζ)": {"ζ = 0": [0, 0, 0, 32, 40, 62, 66, 69, 80, 80, 89, 91, 93, 107, 109, 111, 121, 123, 128, 136, 139, 140, 143, 150, 150, 152, 158, 161, 168, 168, 171, 177, 180, 185, 191, 195, 200, 218, 314, 315, 335, 346, 348, 350, 352, 375, 375, 376, 419, 502, 512, 516, 517, 518, 524, 524, 530, 530, 535, 535, 540, 552, 671, 702, 778, 780, 794, 801, 820, 841, 941, 964, 968, 1013, 1013, 1031, 1033, 1046, 1091, 1130, 1205, 1232, 3281, 3324], "ζ = 1/4*": [25, 31, 31, 39, 40, 53, 55, 72, 79, 82, 85, 93, 95, 107, 108, 113, 117, 122, 125, 130, 135, 136, 147, 150, 151, 154, 161, 162, 165, 168, 175, 179, 180, 184, 190, 195, 204, 217, 314, 314, 335, 343, 348, 350, 356, 375, 375, 375, 419, 502, 512, 516, 517, 518, 524, 524, 528, 531, 534, 536, 542, 551, 671, 702, 778, 780, 795, 801, 820, 842, 940, 965, 969, 1010, 1013, 1030, 1033, 1046, 1095, 1129, 1205, 1231, 3281, 3324], "ζ = 1/2": [17, 39, 42, 45, 52, 53, 67, 71, 76, 78, 83, 84, 94, 107, 111, 112, 113, 125, 127, 128, 128, 130, 146, 150, 151, 156, 164, 164, 164, 169, 177, 182, 183, 184, 188, 196, 206, 215, 314, 314, 335, 342, 348, 350, 358, 373, 375, 376, 419, 502, 513, 516, 517, 518, 524, 526, 526, 531, 534, 536, 543, 549, 670, 702, 778, 780, 795, 801, 820, 843, 940, 966, 970, 1006, 1014, 1028, 1032, 1046, 1099, 1127, 1205, 1231, 3282, 3324]}}, "density_of_states": {"bin_width_cm-1": 200, "percent_of_modes": [43, 14, 17, 7, 7, 9, 1, 0, 0, 0, 0, 0, 0, 0, 0, 0, 2], "percent_imaginary": 0.1}, "mean_frequency_cm-1": null, "zero_point_energy_meV_per_atom": null, "vibrational_entropy_J_per_K_mol_atoms": null, "isochoric_heat_capacity_J_per_K_mol_atoms": null}, "structure": {"cell": {"a": 7.192, "b": 5.928, "c": 8.756, "beta": 112.88}, "sites": [["Pr", "2e", 0.2357, 0.25, 0.1582], ["B", "2e", 0.4219, 0.25, 0.8107], ["B", "2e", 0.739, 0.25, 0.5493], ["H", "2e", 0.9453, 0.25, 0.3636], ["F", "2a", 0, 0, 0], ["F", "2e", 0.2809, 0.25, 0.8868], ["F", "2e", 0.33, 0.25, 0.6428], ["F", "2e", 0.5757, 0.25, 0.3959], ["F", "2e", 0.9192, 0.25, 0.525], ["F", "2e", 0.9522, 0.25, 0.2561], ["F", "4f", 0.2695, 0.5575, 0.3605], ["F", "4f", 0.4527, 0.5573, 0.1322]], "relaxed_in": "r²SCAN", "starting_structure": "a calculated one from the Materials Project"}, "ground_state": {"method": "r²SCAN", "program": "our DFT code", "energy_above_hull_meV_per_atom": 0, "magnetic_order_without_4f_moments": "none"}, "notes_on_the_results": {"notes": ["There are imaginary modes at 1 of the 8 wavevectors that were calculated. The lowest calculated mode is 21i cm⁻¹ at q = (1/2, 0, 0). It has 99% of its kinetic energy on F. F moves furthest. So the crystal would probably distort at 0 K, unless zero-point motion prevents it. Heat can make such a structure stable, which harmonic phonons can't show.", "The sums over the modes don't count as values, since they need every mode to be real. With every imaginary mode taken as a real one of the same size, the sums over the zone give a mean frequency of 487 cm⁻¹, a zero-point energy of 90.5 meV per atom, and at 298 K an entropy of 22.1 and a heat capacity of 17.2 J/(K·mol of atoms). The lowest gap in the spectrum runs from 239 to 311 cm⁻¹."]}, "run_times": {"this_property": ["Our DFT code, r²SCAN single point (28 atoms, 48 k-points): 25 s on 4 vCPUs (AMD EPYC).", "Our DFT code, r²SCAN single point, 219 runs: from 8 s (28 atoms, 48 k-points) to 50 s (56 atoms, 24 k-points) on 16 vCPUs, summing to 80 min.", "Our DFT code, r²SCAN DFPT permittivity and Born charges with their ground state (28 atoms, 30 k-points): 1.8 min on 16 vCPUs (AMD EPYC).", "phonopy, phonon spectrum and thermal properties from given force constants (28 atoms): 24 s on 4 vCPUs (Intel Xeon).", "phonopy, phonon density of states from given force constants (28 atoms): 7 s on 4 vCPUs (Intel Xeon).", "phonopy, phonon dispersion from given force constants (28 atoms): 2 s on 4 vCPUs (AMD EPYC).", "Together these used 22 vCPU-hours."]}}